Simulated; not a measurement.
{"formula": "Y2NiRh4B4", "space_group": "Fmmm", "property": "orbital make-up of the electronic states", "method": {"name": "r²SCAN, with Löwdin's projections of the states", "program": "our DFT code", "known_error": "In our tests on 61 crystals, our DFT code and VASP agreed within 0.05 eV on a centre and 1 point on a share nine times in ten, but another choice of orbitals often changes a share by 10 to 60% of itself, and typically moves a centre by 0.1 eV, or by 0.3 for an early metal's d and 0.7 for a metal's p."}, "notes": ["Our DFT code projects the states on free atoms' orbitals, made orthogonal by Löwdin's method, and our own script averages over energy, so counts and shares are approximate.", "A shell's centre is the mean energy of the middle 80% of its filled states, over all its element's atoms, and its marks are the means around their 10% and 90% points. Its count includes its share of the bonds, so a formally empty shell has one too.", "Energies are from the Fermi level, and states are counted down to −12 eV, or −17 for Y 4d and B 2p. A shell may have gaps between its marks, so its centre is a mean and needn't be a level. Weight in a distant band can pull a mark far out, and the centre too.", "Densities of states are of both spins, and are converged to about 5%, except beside narrow peaks and in dips. Those at the Fermi level are averaged over about 0.1 eV, so beside a steep edge they take in its tail.", "The rest of the states lies in shells that aren't named, such as most elements' outer s, or in no orbital, as between the atoms. Most metals' empty p shells aren't projected on, so their neighbours' counts and shares take in part of that weight.", "The d shell of Y is wide enough to take in part of the neighbours' states, so its weight in the filled states and at the Fermi level can be too high."], "values": {"filled_shells": {"Y 4d": {"electrons_per_atom": 1.9, "centre_eV": -3.25, "lower_mark_eV": -7.7, "upper_mark_eV": -0.4}, "Ni 3d": {"electrons_per_atom": 8.7, "centre_eV": -2.82, "lower_mark_eV": -4.8, "upper_mark_eV": -1.4}, "Rh 4d": {"electrons_per_atom": 8.1, "centre_eV": -3.85, "lower_mark_eV": -6.6, "upper_mark_eV": -1.7}, "B 2p": {"electrons_per_atom": 2.5, "centre_eV": -4.31, "lower_mark_eV": -6.7, "upper_mark_eV": -1.3}}, "states_at_the_fermi_level_per_eV_per_atom": 0.37, "mean_states_per_eV_per_atom_in_ranges_from_the_fermi_level": {"−1.5 to 0 eV": 0.33, "−0.3 to 0 eV": 0.31, "0 to 0.3 eV": 0.44, "0 to 1.5 eV": 0.55}, "shares_at_the_fermi_level_percent": {"Y 4d": 34, "Rh 4d": 25, "B 2p": 17, "Ni 3d": 13, "the rest": 11}, "states_at_the_fermi_level_per_eV_per_atom_of_its_element": {"Y 4d": 0.69, "Ni 3d": 0.51, "Rh 4d": 0.25, "B 2p": 0.17}}, "structure": {"cell": {"a": 5.415, "b": 9.361, "c": 11.251}, "sites": [["Y", "8i", 0, 0, 0.3585], ["Ni", "4a", 0, 0, 0], ["Rh", "8e", 0.25, 0.25, 0], ["Rh", "8f", 0.25, 0.25, 0.25], ["B", "16m", 0, 0.1479, 0.132]], "relaxed_in": "r²SCAN", "starting_structure": "a calculated one, made by putting other elements into a structure from the Materials Project or the Crystallography Open Database and relaxing it with the learned potential PET-OMat"}, "ground_state": {"method": "r²SCAN", "program": "our DFT code", "energy_above_hull_meV_per_atom": 25, "magnetic_order": "none"}, "notes_on_the_results": {"notes": ["Within 1.5 eV of the Fermi level the density of states, per eV and atom and averaged over about 0.1 eV, is highest (0.74) at +1.35 eV. Within 1.5 eV of the Fermi level it is lowest (0.12) at −0.75 eV."]}, "run_times": {"this_property": ["Our DFT code, r²SCAN single point with density of states (11 atoms, 8×8×8 k-mesh, 15×15×15 k-mesh for the density of states): 36 s on 16 vCPUs (AMD EPYC)."]}}